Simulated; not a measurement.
{"formula": "CrNb3Se6", "space_group": "P1", "property": "band gap", "method": {"name": "HSE06, without phonons or spin–orbit coupling", "program": "dft", "known_error": "In our tests on 44 magnetic insulators of 3d metals, HSE06 missed the measured gap, mostly an edge of absorption, by 0.7 eV on average, and was usually too wide."}, "notes": ["The least direct gap is taken within one spin.", "HSE06's band edges were sought on its k-mesh, at points where the ground state's bands lie at or near their edges, and where its own levels pointed to a narrower gap. So a place that symmetry doesn't fix is usually taken from those bands, and is only rough.", "HSE06 can open a false gap in a magnetic chalcogenide, pnictide or intermetallic compound of V, Cr, Fe, Co or Ni that is really a metal, or make a real gap far too wide: in one of our tests three times the measured one.", "Coordinates of k are in the reciprocal axes of the conventional cell.", "The remaining notes are on the crystal's structure and ground state.", "r²SCAN can choose the wrong magnetic order, or give one to a crystal that really has none."], "caution": "The crystal's structure or ground state is in some doubt; see the notes after the results.", "structure": {"cell": {"a": 6.202, "b": 6.216, "c": 7.168, "alpha": 89.89, "beta": 114.68, "gamma": 119.78}, "sites": [["Cr", "1a", 0, 0, 0], ["Nb", "1a", 0.4028, 0.2355, 0.5018], ["Nb", "1a", 0.663, 0.784, 0.4854], ["Nb", "1a", 0.9504, 0.5011, 0.4935], ["Se", "1a", 0.1778, 0.7688, 0.2535], ["Se", "1a", 0.1783, 0.9328, 0.7471], ["Se", "1a", 0.4914, 0.4192, 0.1976], ["Se", "1a", 0.497, 0.5992, 0.7543], ["Se", "1a", 0.843, 0.2492, 0.7558], ["Se", "1a", 0.8594, 0.0988, 0.2566]], "relaxed_in": "r²SCAN", "starting_structure": "a calculated one from the Alexandria database"}, "values": {"band_gap_eV": 0.41, "gap_type": "indirect, but nearly direct", "valence_top_at": "near k = (0.15, 0.06, −0.1)", "conduction_bottom_at": "near k = (0.06, 0.15, −0.09)", "least_direct_gap_eV": 0.44, "least_direct_gap_at": "near k = (0.08, 0.14, −0.11)"}, "ground_state": {"method": "r²SCAN", "program": "dft", "energy_above_hull_meV_per_atom": 80, "band_gap_eV": 0.06, "magnetic_order": "ferromagnetic"}, "notes_on_the_results": {"notes": ["At their nearest, the two edges' k-points lie 0.10 Å⁻¹ apart.", "Both edges belong to the majority spin.", "The remaining notes are on the crystal's structure and ground state.", "The crystal lies 80 meV per atom above another structure of this formula, one from the Materials Project in space group P6_322.", "Calculated moments can open a gap as narrow as this crystal's in one that is really a metal, as r²SCAN's do in TaSe₂, though a real gap may also be wider."]}, "run_times": {"this_property": ["HSE06 single point with band energies, 4 runs (10 atoms, 48 k-points, spin-polarised): from 91 s (bands at 14 k-points) to 3.3 min (bands at 12 k-points) on 16 vCPUs, summing to 8.1 min.", "PBEsol+U single point, 6 runs (10 atoms, 12 k-points, spin-polarised): 8 to 15 s each on 4 vCPUs (AMD EPYC), summing to 67 s.", "PBEsol+U search for the lowest filling of the orbitals (10 atoms, 12 k-points, spin-polarised, light settings): 65 s on 4 vCPUs (AMD EPYC).", "PBEsol+U single point, 2 runs (10 atoms, 12 k-points, spin-polarised): 18 to 21 s each on 4 vCPUs (AMD EPYC).", "Together these used 2.3 vCPU-hours."]}}